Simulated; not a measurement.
{"formula": "Ta2PtAl", "space_group": "P4mm", "property": "electric field gradients and quadrupole couplings", "method": {"name": "r²SCAN", "program": "dft", "known_error": "These runs use's own PAW data, which differ from the ground state's."}, "notes": ["The gradients are for atoms at rest. Vzz is the tensor's principal value of largest size. A coupling is the size of eQVzz/h, for the isotope's tabulated quadrupole moment Q (Stone, IAEA, INDC(NDS)-0833, 2021). A site's number counts its element's sites in the structure's order.", "Spin–orbit coupling is left out, which can move the gradients at and beside Ta and Pt. In our tests it moved some heavy elements' by next to nothing, and Bi's in Bi₂Se₃ by over half.", "We haven't compared a gradient at Pt with measurement, so the known error doesn't cover it."], "caution": "Some of these results are doubtful; see the notes after them.", "structure": {"cell": {"a": 2.843, "c": 8.043}, "sites": [["Ta", "1a", 0, 0, 0], ["Ta", "1b", 0.5, 0.5, 0.2885], ["Pt", "1a", 0, 0, 0.5427], ["Al", "1b", 0.5, 0.5, 0.7522]], "relaxed_in": "r²SCAN", "starting_structure": "a calculated one from the Alexandria database"}, "values": {"sites": {"Ta1": {"Vzz_1e21_V_per_m2": 9.04, "asymmetry": 0.0, "isotope": "181Ta", "quadrupole_coupling_size_MHz": 693, "highest_NQR_line_MHz": 149}, "Ta2": {"Vzz_1e21_V_per_m2": -6.63, "asymmetry": 0.0, "isotope": "181Ta", "quadrupole_coupling_size_MHz": 508, "highest_NQR_line_MHz": 109}, "Pt": {"Vzz_1e21_V_per_m2": 1.03, "asymmetry": 0.0, "Vzz_axis": "along c"}, "Al": {"Vzz_1e21_V_per_m2": -0.97, "asymmetry": 0.0, "isotope": "27Al", "quadrupole_coupling_size_MHz": 3.43, "highest_NQR_line_MHz": 1.03}}}, "ground_state": {"method": "r²SCAN", "program": "dft", "energy_above_hull_meV_per_atom": 112, "magnetic_order": "none"}, "notes_on_the_results": {"notes": ["By Löwdin's projections in the DFT code, Pt's d orbitals hold 8.97 electrons, and dxy + dx²−y² − (dxz + dyz)/2 − dz² is +0.01, with z along the axis of Vzz. These counts move charge from anions to cations, so they compare only between sites with like neighbours, and to about 0.03 electron. A positive imbalance makes Vzz more positive, but uneven p orbitals, which aren't counted, often outweigh it.", "The gradient at Pt is what is left of large parts that cancel.", "At Ta1, Ta2 and Al, a coarser mesh of k-points may change the gradient by up to a quarter, or by 0.04 × 10²¹ V/m² where it is small."]}, "run_times": {"this_property": ["r²SCAN single point with electric field gradients (4 atoms, 15,680 k-points): 81 s on 4 vCPUs (Intel Xeon).", "r²SCAN single point with electric field gradients on a coarser k-mesh as a check (4 atoms, 5,600 k-points): 56 s on 4 vCPUs (Intel Xeon).", "r²SCAN single point (4 atoms, 3,240 k-points): 54 s on 4 vCPUs (Intel Xeon).", "Together these used 13 vCPU-minutes."]}}